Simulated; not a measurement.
{"formula": "SrRh6SiAs3", "space_group": "P-6m2", "property": "surface energy and work function", "of": {"face": "(1 0 -1 0)", "terminations": ["half a plane of As, with Rh at 0.79 Å beneath it as cut", "half a plane of As, with Rh at 1.36 Å beneath it as cut"]}, "method": {"name": "r²SCAN on a slab", "program": "dft", "known_error": "In our r²SCAN tests, work functions were 0.2 eV too low on average and up to 0.7 (37 faces of 16 crystals), and five elements' mean surface energies within 21% of measurement; compounds' are untested."}, "notes": ["The surface stress is rough: in our test on one face of a metal, it went from 0.8 to 1.9 N/m with the mesh and the thickness.", "The cut leaves half of one plane on each side, and a face that ends in a whole plane can have very different values.", "The cut breaks 21.9 Rh–As (2.48 to 2.56 Å), 7.3 Rh–Rh (2.90 Å), 7.3 Sr–As (3.05 Å) and 7.3 Sr–Rh (3.18 Å) bonds per nm², for the two new faces together.", "The slab's two sides differ, so its energy and stress are their means, and any pair of numbers is in the order of the terminations.", "The slab is bare and stoichiometric. A learned potential (PET-OMat) chose its cut and starting positions, from which r²SCAN relaxed it, with its middle held. A reconstruction may have been missed, and no other thickness was tried."], "structure": {"cell": {"a": 7.194, "c": 3.801}, "sites": [["Sr", "1a", 0, 0, 0], ["Rh", "3j", 0.5324, 0.4676, 0], ["Rh", "3k", 0.2051, 0.7949, 0.5], ["Si", "1c", "1/3", "2/3", 0], ["As", "3k", 0.8085, 0.1915, 0.5]], "relaxed_in": "r²SCAN", "starting_structure": "a calculated one from the Open Quantum Materials Database", "slab": {"atoms": 44, "thickness_A": 12.5, "surface_cell": {"a": 7.19, "b": 7.6, "gamma": 90.0}}}, "values": {"mean_surface_energy_J_per_m2": 1.33, "work_function_eV": [4.09, 4.84], "mean_tensile_surface_stress_averaged_over_directions_N_per_m": 1.6, "outer_atoms_move_out_from_slab_middle_A": [{"As": -0.04}, {"As": -0.27}]}, "ground_state": {"method": "r²SCAN", "program": "dft", "energy_above_hull_meV_per_atom": 0, "magnetic_order": "none"}, "notes_on_the_results": {"notes": ["Another cut of this face gives 1.36 J/m², as the mean of its two sides."]}, "run_times": {"this_property": ["The learned potential PET-OMat, first guess at the structure, which DFT may not use (11 atoms): 13 s on 4 vCPUs (AMD EPYC).", "The learned potential PET-OMat, screening and relaxations of candidate slabs, 4 runs (at most 112 atoms): from 22 s (1 face) to 2.5 min (10 faces) on 16 vCPUs (Intel Xeon), summing to 5.7 min.", "r²SCAN relaxation in a fixed cell, 4 runs (cell with vacuum): from 21 s (33 atoms, 36 k-points, 4 steps) to 53 s (44 atoms, 30 k-points, 7 steps) on 16 vCPUs, summing to 2.6 min.", "r²SCAN single point, 6 runs: from 24 s (11 atoms, 1,425 k-points) to 92 s (22 atoms, 704 k-points) on 16 vCPUs (AMD EPYC), summing to 4.4 min.", "r²SCAN single point, 2 runs (11 atoms): 52 s (1,152 k-points) and 3.0 min (1,320 k-points) on 4 vCPUs (Intel Xeon).", "Together these used 3.7 vCPU-hours.", "These runs were for 4 cuts of its faces together."]}}